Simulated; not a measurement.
{"property": "core-level binding energies and their shifts (XPS)", "surface": "Mo(110), with half a layer of O in threefold hollows (2×1)", "species": "Hf(OMe)4 (tetramethoxohafnium), adsorbed whole. Its Hf is bonded to 2 O of the surface; 1 of its O is bonded to 1 Mo of the surface; 1 of its O is bonded to 2 Mo of the surface.", "structure_from": "r²SCAN+rVV10 in our DFT code relaxed it, after a search with a learned potential. It's the lowest structure found in which the adsorbate stays whole, and its reactions, which may lead lower, weren't searched for. In that functional it lies at -2.85 eV from the clean slab and the free adsorbate.", "series": ["Core levels after adsorption of compounds of Hf on Mo(110), with half a layer of O in threefold hollows (2×1), changing the ligands", "Core levels after adsorption of Hf(OMe)4 on metals with adsorbed O, changing the metal, with its usual cover of O", "Core levels after adsorption of Hf(OMe)4 on the metals, nitrides and oxides that meet in selective deposition, changing the surface"], "slab": "The slab was cut from the bulk crystal, with 4 atomic layers. The lowest 2 are held at the bulk's places. Here its cell has 64 Mo, 12 O, Hf, 4 C and 12 H in all, on 1.12 nm², which makes 0.89 of the added species per nm². The pattern of O is borrowed from W(110).", "definition": "A binding energy is the energy that takes one electron out of that atom's core shell, with the other electrons relaxed and the nuclei held, as in the main line of an X-ray photoelectron spectrum (XPS). It counts from the Fermi level. For a shift from a gas, the clean face's work function is added. A shift is this line less the other, so that a positive one is a higher binding energy. Its initial-state part is the change in the depth of the shell's Kohn–Sham level without a hole, and its final-state part is the rest, which is negative where the hole is better screened. Satellites, multiplets and vibrations are left out.", "method": "Plane-wave PAW DFT in VASP 6.6.1, in r²SCAN, RPBE and PBEsol, all on that one structure, with a cutoff of 450 eV, real-space projectors, Gaussian smearing of 0.15 eV, a Γ-centred 3×3 mesh, and the Coulomb kernel cut off across the vacuum. The PAW files are Mo_sv, O, Hf_sv_GW, C and H. Each energy is the difference of two self-consistent total energies, with and without the hole (ΔSCF). The hole is spherical and has no spin, and the rest of the core is frozen. The runs have no spin. The electron goes to the Fermi level. Our own classical correction, for a charge and its mirror image with the calculated dipole, takes out the repulsion of the hole's periodic images. Charges are Bader's, from critic2, and count the hole's own. They're only a rough guide to a shift, since a hole makes its atom's basin swell, and the border between two atoms of one element moves easily. So a species' gain of Bader electrons overstates what the hole draws from the slab, most of all where its atom is bonded to the surface. A bond here is a distance within about 0.4 Å of the sum of two covalent radii.", "scale": "The calculation gives only differences, so each functional is made to match one measured line of each element, which no shift depends on: Hf 4f7/2 at 14.2 eV from the Fermi level in hafnium (as given by the X-Ray Data Booklet); O 1s at 539.9 eV in H2O gas (as given by Ozaki et al., 2016); C 1s at 290.84 eV in CH4 gas (as given by Wang and Chong, 2025); Mo 3d5/2 at 227.9 eV from the Fermi level in molybdenum (as given by the X-Ray Data Booklet).", "known_errors": "Our lab check was on faces of metals, clean and with atoms or small molecules. r²SCAN missed 19 measured shifts of the substrate's own top atoms by 0.07 eV on average, or 20% of their mean size (RPBE by 0.06 eV and PBEsol by 0.06 eV), and by 0.1 at most, and had the right sign in 15 of the 15 of 0.2 eV or more. It missed 34 binding energies by 0.20 eV on average, or 0.05% (RPBE by 0.26 eV and PBEsol by 0.27 eV), and by 0.7 at most. In a change of those from one species or surface to another it missed by 0.29 eV, or 23% of the changes' mean size. That met our own marks. It had no case like this one, with such a species on this sort of substrate, so these values' errors may be larger. A transition metal's own line in a compound is less sure: r²SCAN missed 6 measured shifts of Ti, Cr, Fe and Co between gases by 0.45 eV on average, or 18% (HSE06 by 0.30 eV). The scale of Hf is set in a metallic crystal, and carries over to other materials less well. On such scales r²SCAN's binding energies of gases were off from measurements by -0.1 to +0.1 eV for Sn, -1.2 to -0.3 eV for Ti, -1.1 to -0.3 eV for Cr, +0.3 to +0.4 eV for Fe and +0.2 to +0.9 eV for Co (at most 0.3%), and no other element was tested. A distance between such a line and another element's has that error too, and shifts between like compounds should be surer. On the molecules by which we chose the PAW files, r²SCAN's shifts differed on average from those of all-electron PySCF, whose whole core relaxes, by 0.04 eV for Hf (2%; 3 molecules; 0.25 eV in the final-state part alone), 0.03 eV for O (2%; 8 molecules; 0.05 eV in the final-state part alone), 0.05 eV for C (1%; 10 molecules; 0.03 eV in the final-state part alone) and 0.17 eV for Mo (3%; 4 molecules; 0.04 eV in the final-state part alone). In tests on Al, Cu or Ru, a line moved by 0.02 eV on average and 0.07 at most with the holes twice as far apart, at the same coverage (6 holes, in PBEsol); by 0.01 eV on average and 0.02 at most with a finer k-mesh (6 holes, in PBEsol); by 0.04 eV on average and 0.14 at most with a cutoff of 600 eV and exact projectors (6 holes, in r²SCAN). At the top of a tall species the holes' distance moved one by 0.11 eV. No thicker slab of a metal was tested. No shift of a surface species from a free molecule was checked against measurements, and such a one also has the error of the face's vacuum level. The lines are for this coverage, and include the field of the species in the other cells. In three PBEsol tests outside metals, a quarter of the coverage moved a line by 0.14 to 0.37 eV, or 14 to 27% of the species' change to the vacuum level. A line also depends on its structure: bonds 0.02 Å shorter moved one molecule's Hf 4f by 0.22 eV.", "substrate": {"about": "Its own lines are of a hole in a supercell of 64 atoms of the bulk crystal, at the slab's calculated lattice. The scales' crystals have lattices of their own, so even a pure metal's line can differ a little from the one that sets its scale.", "binding_energy_eV": {"Mo 3d5/2": {"r²SCAN": 227.9, "RPBE": 227.9, "PBEsol": 227.9}}, "clean_face's_work_function_eV": {"r²SCAN": 5.09, "RPBE": 4.9, "PBEsol": 5.16}, "work_function_with_the_species_in_r²SCAN_eV": 4.25}, "lines": [{"line": "Hf 4f7/2", "atom": "Hf1", "which_is": "Hf in Hf(OMe)4, bonded to 4 O, and to 2 O of the surface", "atoms_like_it_with_itself": 1, "bond_lengths_ang": {"O": [1.91, 1.92, 2.11, 2.21], "surface O": [2.2, 2.23]}, "height_over_the_clean_face's_outermost_heavy_atom_ang": 1.8, "binding_energy_eV": {"r²SCAN": 16.26, "RPBE": 16.09, "PBEsol": 15.91}, "shifts": [{"from": "free Hf(OMe)4's Hf bonded to 4 O", "eV": {"r²SCAN": -0.17, "RPBE": -0.26, "PBEsol": -0.13}, "initial-state_part_in_r²SCAN_eV": 1.72, "final-state_part_in_r²SCAN_eV": -1.89}], "in_r²SCAN": {"bader_charge_without_and_with_the_hole_e": [2.6, 2.7], "species'_gain_of_bader_electrons_with_the_hole": 0.56, "correction_for_the_hole's_images_already_included_eV": -0.06}}, {"line": "O 1s", "atom": "O2", "which_is": "O in Hf(OMe)4, bonded to C and Hf, and to 2 Mo of the surface", "atoms_like_it_with_itself": 1, "bond_lengths_ang": {"C": [1.45], "Hf": [2.21], "surface Mo": [2.36, 2.52]}, "height_over_the_clean_face's_outermost_heavy_atom_ang": 1.0, "binding_energy_eV": {"r²SCAN": 531.47, "RPBE": 531.45, "PBEsol": 531.6}, "shifts": [{"from": "free Hf(OMe)4's O bonded to C and Hf", "eV": {"r²SCAN": -0.33, "RPBE": -0.42, "PBEsol": -0.25}, "initial-state_part_in_r²SCAN_eV": 2.3, "final-state_part_in_r²SCAN_eV": -2.63}], "in_r²SCAN": {"bader_charge_without_and_with_the_hole_e": [-1.2, -0.75], "species'_gain_of_bader_electrons_with_the_hole": 0.4, "correction_for_the_hole's_images_already_included_eV": -0.03}}, {"line": "C 1s", "atom": "C3", "which_is": "C in Hf(OMe)4, bonded to 3 H and O", "atoms_like_it_with_itself": 2, "bond_lengths_ang": {"H": [1.09, 1.09, 1.09], "O": [1.4]}, "height_over_the_clean_face's_outermost_heavy_atom_ang": 3.3, "doubt": "With a hole in every cell the work function is under 2 eV, so the species probably draws too many electrons. In one such test, putting the holes twice as far apart cut those by 30%, and the line by 0.11 eV.", "binding_energy_eV": {"r²SCAN": 286.43, "RPBE": 286.54, "PBEsol": 286.39}, "shifts": [{"from": "free Hf(OMe)4's C bonded to 3 H and O", "eV": {"r²SCAN": -0.46, "RPBE": -0.43, "PBEsol": -0.39}, "initial-state_part_in_r²SCAN_eV": 0.88, "final-state_part_in_r²SCAN_eV": -1.34}], "in_r²SCAN": {"bader_charge_without_and_with_the_hole_e": [0.55, -0.54], "species'_gain_of_bader_electrons_with_the_hole": 0.31, "correction_for_the_hole's_images_already_included_eV": -0.29}}, {"line": "C 1s", "atom": "C4", "which_is": "C in Hf(OMe)4, bonded to 3 H and O", "atoms_like_it_with_itself": 2, "bond_lengths_ang": {"H": [1.09, 1.09, 1.1], "O": [1.45]}, "height_over_the_clean_face's_outermost_heavy_atom_ang": 1.7, "binding_energy_eV": {"r²SCAN": 285.82, "RPBE": 285.79, "PBEsol": 285.73}, "shifts": [{"from": "free Hf(OMe)4's C bonded to 3 H and O", "eV": {"r²SCAN": -1.06, "RPBE": -1.18, "PBEsol": -1.05}, "initial-state_part_in_r²SCAN_eV": 1.27, "final-state_part_in_r²SCAN_eV": -2.33}], "in_r²SCAN": {"bader_charge_without_and_with_the_hole_e": [0.37, -0.66], "species'_gain_of_bader_electrons_with_the_hole": 0.38, "correction_for_the_hole's_images_already_included_eV": -0.05}}, {"line": "O 1s", "atom": "O5", "which_is": "O in Hf(OMe)4, bonded to C and Hf, and to Mo of the surface", "atoms_like_it_with_itself": 1, "bond_lengths_ang": {"C": [1.43], "Hf": [2.11], "surface Mo": [2.18]}, "height_over_the_clean_face's_outermost_heavy_atom_ang": 1.1, "binding_energy_eV": {"r²SCAN": 531.49, "RPBE": 531.5, "PBEsol": 531.64}, "shifts": [{"from": "free Hf(OMe)4's O bonded to C and Hf", "eV": {"r²SCAN": -0.3, "RPBE": -0.37, "PBEsol": -0.21}, "initial-state_part_in_r²SCAN_eV": 2.12, "final-state_part_in_r²SCAN_eV": -2.42}], "in_r²SCAN": {"bader_charge_without_and_with_the_hole_e": [-1.21, -0.74], "species'_gain_of_bader_electrons_with_the_hole": 0.38, "correction_for_the_hole's_images_already_included_eV": -0.04}}, {"line": "O 1s", "atom": "O6", "which_is": "O in Hf(OMe)4, bonded to C and Hf", "atoms_like_it_with_itself": 2, "bond_lengths_ang": {"C": [1.4], "Hf": [1.92]}, "height_over_the_clean_face's_outermost_heavy_atom_ang": 3.0, "doubt": "With a hole in every cell the work function is under 2 eV, so the species probably draws too many electrons. In one such test, putting the holes twice as far apart cut those by 30%, and the line by 0.11 eV.", "binding_energy_eV": {"r²SCAN": 531.35, "RPBE": 531.37, "PBEsol": 531.47}, "shifts": [{"from": "free Hf(OMe)4's O bonded to C and Hf", "eV": {"r²SCAN": -0.45, "RPBE": -0.5, "PBEsol": -0.38}, "initial-state_part_in_r²SCAN_eV": 1.09, "final-state_part_in_r²SCAN_eV": -1.54}], "in_r²SCAN": {"bader_charge_without_and_with_the_hole_e": [-1.21, -0.7], "species'_gain_of_bader_electrons_with_the_hole": 0.36, "range_of_the_like_atoms'_initial-state_shifts_from_this_one_eV": [0.0, 0.11], "correction_for_the_hole's_images_already_included_eV": -0.21}}, {"line": "Mo 3d5/2", "atom": "Mo7", "which_is": "surface Mo bonded to O and 10 Mo, and to O of the species", "atoms_like_it_with_itself": 2, "bond_lengths_ang": {"O": [2.06], "Mo": "2.52 to 3.21", "species O": [2.52]}, "height_over_the_clean_face's_outermost_heavy_atom_ang": -1.1, "binding_energy_eV": {"r²SCAN": 228.17, "RPBE": 228.11, "PBEsol": 228.12}, "shifts": [{"from": "the substrate's own line", "eV": {"r²SCAN": 0.27, "RPBE": 0.22, "PBEsol": 0.22}, "initial-state_part_in_r²SCAN_eV": 0.41, "final-state_part_in_r²SCAN_eV": -0.14}], "in_r²SCAN": {"bader_charge_without_and_with_the_hole_e": [0.53, 0.09], "range_of_the_like_atoms'_initial-state_shifts_from_this_one_eV": [0.0, 0.07], "correction_for_the_hole's_images_already_included_eV": 0.0}}, {"line": "O 1s", "atom": "O8", "which_is": "surface O bonded to 3 Mo, and to Hf of the species", "atoms_like_it_with_itself": 2, "bond_lengths_ang": {"Mo": [2.04, 2.05, 2.17], "species Hf": [2.23]}, "height_over_the_clean_face's_outermost_heavy_atom_ang": 0.1, "binding_energy_eV": {"r²SCAN": 530.6, "RPBE": 530.64, "PBEsol": 530.88}, "in_r²SCAN": {"bader_charge_without_and_with_the_hole_e": [-1.18, -0.79], "range_of_the_like_atoms'_initial-state_shifts_from_this_one_eV": [0.0, 0.06], "correction_for_the_hole's_images_already_included_eV": 0.0}}, {"line": "Mo 3d5/2", "atom": "Mo9", "which_is": "surface Mo bonded to 2 O and 10 Mo, and to O of the species", "atoms_like_it_with_itself": 1, "bond_lengths_ang": {"O": [2.05, 2.15], "Mo": "2.52 to 3.28", "species O": [2.36]}, "height_over_the_clean_face's_outermost_heavy_atom_ang": -1.1, "binding_energy_eV": {"r²SCAN": 228.31, "RPBE": 228.28, "PBEsol": 228.28}, "shifts": [{"from": "the substrate's own line", "eV": {"r²SCAN": 0.42, "RPBE": 0.38, "PBEsol": 0.38}, "initial-state_part_in_r²SCAN_eV": 0.45, "final-state_part_in_r²SCAN_eV": -0.03}], "in_r²SCAN": {"bader_charge_without_and_with_the_hole_e": [0.63, 0.17], "correction_for_the_hole's_images_already_included_eV": 0.0}}], "agreement_of_the_functionals": {"shifts_whose_sign_they_agree_on": 8, "shifts_whose_sign_they_disagree_on": 0, "their_mean_span": "0.11 eV, or 25% of the shifts' mean size"}, "clean_face's_top_atoms'_binding_energies_in_r²SCAN_eV": ["O bonded to 3 Mo, 0.0 Å deep: 530.12", "Mo bonded to 2 O and 10 Mo, 1.1 Å deep: 228.29", "Mo bonded to O and 10 Mo, 1.2 Å deep: 228.05", "Mo bonded to 14 Mo, 3.4 Å deep: 228.01"], "structure": {"about": "In Å, with z along the outward normal. The atoms with lines are numbered, and the rest of the species and the slab's nearest atoms follow.", "cell_ang": [[10.891, 0.0, 0.0], [-3.63, 10.268, 0.0], [0.0, 0.0, 22.0]], "atoms": ["Hf1 0.00 0.00 0.00", "O2 1.99 0.50 -0.83", "C3 0.27 -2.87 1.48", "C4 2.45 1.64 -0.06", "O5 -1.99 -0.22 -0.65", "O6 -0.24 1.44 1.24", "Mo7 3.43 0.37 -2.88", "O8 -0.45 1.35 -1.71", "Mo9 0.91 0.41 -2.93", "C -0.46 2.80 1.53", "H -1.14 2.89 2.38", "H 0.49 3.28 1.81", "H -0.88 3.32 0.67", "O 0.17 -1.52 1.15", "H -0.70 -3.25 1.83", "H 0.59 -3.46 0.62", "H 1.00 -3.01 2.29", "H 1.91 2.55 -0.36", "H 3.52 1.78 -0.22", "H 2.26 1.46 1.00", "C -2.92 -0.89 0.20", "H -3.89 -0.39 0.16", "H -3.06 -1.94 -0.11", "H -2.55 -0.88 1.23", "Mo -0.05 2.93 -2.94", "O 4.91 1.25 -1.76", "O 0.32 -1.29 -1.76", "Mo -2.06 0.34 -2.76", "O 5.75 -1.34 -1.79", "O 1.23 -3.86 -1.78", "O 9.42 3.84 -1.79", "O 3.99 3.83 -1.79", "Mo 4.32 -2.14 -2.98", "Mo 1.74 1.65 -5.16", "Mo 2.63 -0.91 -5.16", "Mo -0.10 -0.91 -5.11", "Mo 4.47 1.64 -5.10", "Mo 1.73 -2.25 -2.92", "Mo 2.56 3.06 -3.02", "O -4.23 -3.89 -1.78", "Mo 6.29 0.30 -2.91", "Mo -3.72 -2.27 -2.92", "Mo -0.97 1.64 -5.10", "Mo -1.12 -2.17 -3.00", "Mo 5.40 2.87 -2.91", "Mo 8.00 2.97 -2.98", "Mo 5.35 -0.91 -5.11"]}, "run_times": ["the ground state of a slab in VASP, in PBEsol and then RPBE and then r²SCAN (93 atoms): 5,689 s on 16 vCPUs (AMD EPYC).", "a core hole of a slab in VASP, in PBEsol and then RPBE and then r²SCAN, 9 runs (93 atoms): 3,068 to 7,008 s each on 16 vCPUs (AMD EPYC, Intel Xeon)."]}